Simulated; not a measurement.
{"formula": "C5H4N4O", "space_group": "P2_1/c", "property": "orbital make-up of the electronic states", "method": {"name": "r²SCAN+rVV10, with Löwdin's projections of the states", "program": "our DFT code", "known_error": "In our tests on 61 crystals, our DFT code and VASP agreed within 0.05 eV on a centre and 1 point on a share nine times in ten, but another choice of orbitals often changes a share by 10 to 60% of itself, and typically moves a centre by 0.1 eV, or by 0.3 for an early metal's d and 0.7 for a metal's p."}, "notes": ["Our DFT code projects the states on free atoms' orbitals, made orthogonal by Löwdin's method, and our own script averages over energy, so counts and shares are approximate.", "A shell's centre is the mean energy of the middle 80% of its filled states, over all its element's atoms, and its marks are the means around their 10% and 90% points. Its count includes its share of the bonds, so a formally empty shell has one too.", "Energies are from the valence-band top, and states are counted down to −12 eV. A shell may have gaps between its marks, so its centre is a mean and needn't be a level. Weight in a distant band can pull a mark far out, and the centre too.", "The shares of the highest filled and the lowest empty state are means over any states that are degenerate with them. Those within 0.3 eV can differ, since a flatter band nearby can outweigh that state.", "The rest of the states lies in shells that aren't named, such as most elements' outer s, or in no orbital, as between the atoms.", "The remaining notes are on the crystal's structure and ground state.", "In a crystal of molecules, the gap in r²SCAN+rVV10 was typically 35 to 45% narrower than by G₀W₀ in our tests."], "caution": "Some of these results are doubtful; see the notes after them.", "structure": {"cell": {"a": 3.67, "b": 20.728, "c": 6.986, "beta": 95.22}, "sites": [["C", "4e", 0.0481, 0.0867, 0.0902], ["C", "4e", 0.0926, 0.0557, 0.2661], ["C", "4e", 0.1909, 0.1488, 0.0662], ["C", "4e", 0.2862, 0.0901, 0.4143], ["C", "4e", 0.415, 0.1519, 0.3746], ["H", "4e", 0.0203, 0.5082, 0.2111], ["H", "4e", 0.1031, 0.5646, 0.5328], ["H", "4e", 0.1505, 0.1723, 0.9275], ["H", "4e", 0.3948, 0.7412, 0.3589], ["O", "4e", 0.2228, 0.7256, 0.9179], ["N", "4e", 0.3871, 0.0761, 0.6033], ["N", "4e", 0.3761, 0.1825, 0.206], ["N", "4e", 0.4162, 0.6713, 0.955], ["N", "4e", 0.4318, 0.6253, 0.8207]], "relaxed_in": "r²SCAN+rVV10", "starting_structure": "a measured one from the Crystallography Open Database"}, "values": {"filled_shells": {"C 2p": {"electrons_per_atom": 2.7, "centre_eV": -4.9, "lower_mark_eV": -10.1, "upper_mark_eV": -0.8}, "H 1s": {"electrons_per_atom": 0.6, "centre_eV": -6.03, "lower_mark_eV": -10.8, "upper_mark_eV": -3.0}, "O 2p": {"electrons_per_atom": 4.6, "centre_eV": -4.17, "lower_mark_eV": -9.7, "upper_mark_eV": -1.0}, "N 2p": {"electrons_per_atom": 3.2, "centre_eV": -4.37, "lower_mark_eV": -10.1, "upper_mark_eV": -0.4}}, "shares_within_0.3_eV_of_the_valence_band_top_percent": {"N 2p": 55, "C 2p": 24, "O 2p": 14, "H 1s": 1, "the rest": 6}, "shares_within_0.3_eV_of_the_conduction_band_bottom_percent": {"C 2p": 50, "N 2p": 47, "the rest": 3}, "shares_of_the_highest_filled_state_percent": {"N 2p": 57, "C 2p": 19, "O 2p": 17, "H 1s": 1, "the rest": 6}, "shares_of_the_lowest_empty_state_percent": {"C 2p": 52, "N 2p": 45, "the rest": 3}}, "ground_state": {"method": "r²SCAN+rVV10", "program": "our DFT code", "energy_above_hull_meV_per_atom": 407, "magnetic_order": "none"}, "notes_on_the_results": {"notes": ["What a shell has below the lowest energy that is counted, as in the 2s bands of N, O and F, is left out, so its count can be short. That limit may run through a band here, so the marks and centres of C 2p, H 1s and N 2p may depend on it.", "The remaining notes are on the crystal's structure and ground state.", "Another structure of this formula, a measured one (COD 2214388) in space group P2_1/c too, made of separate C₅H₄ON₄ molecules whose atoms are bonded differently, lies 272 meV per atom below the crystal."]}, "run_times": {"this_property": ["Our DFT code, r²SCAN+rVV10 single point with density of states (56 atoms, 84 k-points, 360-point k-mesh for the density of states): 89 s on 16 vCPUs (AMD EPYC)."]}}